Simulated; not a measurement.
{"reaction": "Hf(NMe2)3(OMe) → Hf(NMe2)2(OMe) + NMe2", "what": "Loss of NMe2 from tris(dimethylamido)(methoxo)hafnium as a radical, in the gas", "ligands": {"NMe2": "dimethylamido", "OMe": "methoxo"}, "about": "Each species is calculated as one uncharged molecule in vacuum, in its lowest form found, whatever its form in a real solid, liquid or vapour. Molecules are chosen to fill series, and some have never been made.", "series": ["Loss of NMe2 from M(NMe2)3(OMe) as a radical, in the gas", "Loss of NMe2 from Hf(NMe2)3Z as a radical, in the gas", "Loss of NMe2 from Hf(NMe2)ₙ(OMe)₄₋ₙ as a radical, in the gas"], "method": {"program": "The DFT code, in Gaussian basis sets, with all electrons and scalar relativity (X2C).", "structures": "Shapes, conformers and spins were searched with the learned potential OrbMol-v2. The lowest few of each spin were then relaxed in PBE0-D3(BJ), which also gave the harmonic vibrations. That used x2c-TZVPPall on C and H, and the energies' basis on other atoms.", "energies": "Single points on those structures, each with a search for lower electronic states, in x2c-TZVPPall (quadruple zeta from K on) with added diffuse functions, and with no counterpoise correction. Open shells are unrestricted, and so is a singlet where that lowers it. Each species has the spin that is lowest in ωB97M-V, which is the main method. ωB97M(2) is a double hybrid. Its second-order term can fail badly for a partly filled d shell, above all in the first row.", "CCSD(T)": "On restricted Hartree–Fock orbitals, in x2c-TZVPPall, plus MP2's change on going to x2c-QZVPPall with added diffuse functions. Hf to Hg instead have cc-pwCVTZ-PP and cc-pwCVQZ-PP, with core potentials. The valence is correlated, with any shells just under it, and the rest is frozen. It isn't extrapolated to a complete basis.", "thermal_terms": "An ideal gas at 1 bar, of rigid rotors with PBE0-D3(BJ)'s unscaled harmonic vibrations. The entropy of modes under about 100 cm⁻¹ is damped by Grimme's formula. Only one conformer counts, so entropies and free energies of floppy molecules are rough. All the methods share these terms, and the spin–orbit shift.", "charges_and_bond_orders": "Intrinsic charges and spin populations come from the DFT code's own form of intrinsic atomic orbitals, and bond orders are Wiberg–Mayer indices in similar orbitals.", "spin_orbit_coupling": "Its shift is that of self-consistent two-component PBE0, in a triple-zeta basis with spin–orbit core potentials on heavy atoms. A light degenerate radical has its first-order lowering instead, and a free F, Cl or Br atom has its hydride's shift plus that lowering (an atom's from the DFT code's built-in PBE atom)."}, "check_against_measurements": "This reaction counts as unchecked, as the check had too few cases like it. On 30 measured transition metals' bond enthalpies (nearly all to F, Cl or methyl, and none of them to Zr or Hf), ωB97M-V is off by a mean of 18 kJ/mol (4.8%), and passes the marks that were set beforehand.", "check_of_the_search": "Of 139 random reactions that were searched again, with 2.5 times the effort and other random starts, 0 of 263 species and 2 of 32 saddles came out over 4 kJ/mol lower. The largest fall in a barrier was 41 kJ/mol (13%). The reaction enthalpies moved by a mean of 0.1 kJ/mol (0.04%). That leaves out 1 whose repeat hadn't ended.", "products_less_reactants": {"enthalpy_at_298_K_kJ_per_mol": {"ωB97M-V": 389.3, "PBE0-D3(BJ)": 369.7, "r²SCAN-D4": 360.5, "ωB97M(2)": 393.4, "CCSD(T)": 392.6}, "agreement": "The 5 values agree on its sign. They span 33 kJ/mol, or 8% of ωB97M-V's.", "its_parts_kJ_per_mol": {"ωB97M-V electronic energy": 398.5, "spin–orbit shift": 0.2, "PBE0-D3(BJ) zero-point energy": -10.5, "heating to 298 K": 1.1}, "PBE0-D3(BJ)_entropy_at_298_K_J_per_mol_K": 198, "ωB97M-V_Gibbs_energy_at_1_bar_kJ_per_mol": {"298 K": 330, "500 K": 289, "700 K": 248}, "D3(BJ)_dispersion's_part_of_PBE0's_value_kJ_per_mol": 18.4}, "the_broken_bond_in_PBE0-D3(BJ)": {"ligand": "NMe2", "distances_Å": {"Hf–N": 2.032}, "bond_order": 0.96, "relaxed_force_constant_N_per_m": 304, "ligand's_intrinsic_charge_e": -0.34, "ligand's_Bader_charge_e": -0.6, "electronic_energy_to_part_the_unrelaxed_fragments_kJ_per_mol": 403, "their_relaxation_afterwards_kJ_per_mol": {"the rest": -24, "the ligand": -1}}, "ceilings_on_the_rate": {"method": "A rough ceiling, as no path was searched: the equilibrium constant, times the rate at which the two products would rejoin if every collision of hard spheres 5 Å across did so, and at most kT/h. A barrier to rejoining, a change of spin or the need to line up makes the real rate lower, perhaps by powers of ten. It's the forward rate alone, in the high-pressure limit, so a small molecule at a reactor's pressure can be far slower, and a surface far faster. The rates aren't checked against measurements, and an error of 10 kJ/mol changes one 8-fold at 300 °C. The methods share their entropies, whose error can be tenfold too, and isn't in the spread.", "200 °C": {"log10_of_the_rate_per_s": {"ωB97M-V": -22.7, "PBE0-D3(BJ)": -20.6, "r²SCAN-D4": -19.5, "ωB97M(2)": -23.2, "CCSD(T)": -23.1}, "spread_across_methods_in_powers_of_ten": 3.6, "in_ωB97M-V": {"set_by": "the products' parting", "ΔH_kJ_per_mol": 388, "log10_of_the_prefactor_of_exp(−ΔH/RT)_per_s": 20.1}}, "300 °C": {"log10_of_the_rate_per_s": {"ωB97M-V": -15.2, "PBE0-D3(BJ)": -13.4, "r²SCAN-D4": -12.6, "ωB97M(2)": -15.6, "CCSD(T)": -15.5}, "spread_across_methods_in_powers_of_ten": 3.0, "in_ωB97M-V": {"set_by": "the products' parting", "ΔH_kJ_per_mol": 386, "log10_of_the_prefactor_of_exp(−ΔH/RT)_per_s": 20.0}}, "400 °C": {"log10_of_the_rate_per_s": {"ωB97M-V": -10.0, "PBE0-D3(BJ)": -8.5, "r²SCAN-D4": -7.7, "ωB97M(2)": -10.3, "CCSD(T)": -10.2}, "spread_across_methods_in_powers_of_ten": 2.6, "in_ωB97M-V": {"set_by": "the products' parting", "ΔH_kJ_per_mol": 385, "log10_of_the_prefactor_of_exp(−ΔH/RT)_per_s": 19.9}}}, "species": [{"species": "Hf(NMe2)3(OMe)", "name": "tris(dimethylamido)(methoxo)hafnium", "formula": "C7H21HfN3O", "spin": "singlet", "starts_relaxed": {"by the learned potential": 32, "by DFT, until clearly higher": 2}, "in_PBE0-D3(BJ)": {"bonds_to_the_centre": [{"ligand": "NMe2", "count": 3, "distances_Å": {"Hf–N": 2.032}, "bond_order": 0.96, "relaxed_force_constant_N_per_m": 304, "ligand's_intrinsic_charge_e": -0.34}, {"ligand": "OMe", "count": 1, "distances_Å": {"Hf–O": 1.928}, "bond_order": 0.95, "relaxed_force_constant_N_per_m": 376, "ligand's_intrinsic_charge_e": -0.39}], "angles_degrees": {"N–Hf–N": [107], "N–Hf–O": [112]}, "centre's_charge_e": {"intrinsic": 1.42, "Bader": 2.5}, "dipole_moment_D": 0.44, "highest_filled_level_eV": -5.86, "orbital_gap_eV": 5.56, "zero_point_energy_kJ_per_mol": 747.3, "entropy_at_298_K_J_per_mol_K": 610, "strongest_harmonic_infrared_bands_[cm⁻¹,km/mol]": [[991, 384], [1237, 549], [2964, 702], [2997, 427], [3062, 189]], "atoms_Å": "Hf 0.000 0.000 0.000; C -1.576 -1.907 -1.946; N -1.370 -1.363 -0.630; C -2.340 -1.853 0.319; H -2.576 -1.667 -2.336; H -0.839 -1.508 -2.645; H -1.485 -3.003 -1.951; H -2.177 -1.416 1.311; H -2.284 -2.945 0.434; H -3.370 -1.607 0.021; C 0.192 1.737 -2.440; N 0.902 0.754 -1.657; C 2.220 0.496 -2.176; H 0.724 2.699 -2.477; H -0.801 1.932 -2.020; H 0.045 1.404 -3.478; H 2.738 -0.239 -1.557; H 2.834 1.408 -2.204; H 2.182 0.103 -3.203; C 1.610 -2.432 1.184; N 1.418 -1.012 1.046; C 2.365 -0.256 1.829; H 0.871 -2.978 0.595; H 1.514 -2.758 2.231; H 2.608 -2.742 0.842; H 2.297 -0.492 2.901; H 2.194 0.821 1.723; H 3.401 -0.451 1.516; C -1.393 2.382 1.830; O -0.814 1.388 1.063; H -0.943 2.421 2.828; H -1.261 3.365 1.363; H -2.468 2.208 1.952"}}, {"species": "Hf(NMe2)2(OMe)", "name": "bis(dimethylamido)(methoxo)hafnium", "formula": "C5H15HfN2O", "spin": "doublet", "⟨S²⟩_in_ωB97M-V": 0.752, "starts_relaxed": {"by the learned potential": 32, "by DFT, until clearly higher": 1}, "in_PBE0-D3(BJ)": {"bonds_to_the_centre": [{"ligand": "NMe2", "count": 2, "distances_Å": {"Hf–N": 2.027}, "bond_order": 0.98, "relaxed_force_constant_N_per_m": 306, "ligand's_intrinsic_charge_e": -0.35}, {"ligand": "OMe", "count": 1, "distances_Å": {"Hf–O": 1.912}, "bond_order": 1.04, "relaxed_force_constant_N_per_m": 360, "ligand's_intrinsic_charge_e": -0.36}], "angles_degrees": {"N–Hf–N": [123], "N–Hf–O": [116, 121]}, "centre's_charge_e": {"intrinsic": 1.03, "Bader": 1.92}, "centre's_intrinsic_spin_population": 1.05, "dipole_moment_D": 0.37, "highest_filled_level_eV": -4.13, "orbital_gap_eV": 3.07, "zero_point_energy_kJ_per_mol": 534.1, "entropy_at_298_K_J_per_mol_K": 528, "strongest_harmonic_infrared_bands_[cm⁻¹,km/mol]": [[986, 201], [1230, 504], [2975, 447], [3004, 113], [3013, 151]], "atoms_Å": "Hf 0.000 0.000 0.000; C -0.568 2.875 0.540; N 0.396 1.987 -0.071; C 1.499 2.716 -0.640; H -0.988 3.583 -0.187; H -0.122 3.462 1.355; H -1.407 2.314 0.968; H 2.223 2.041 -1.101; H 2.034 3.302 0.121; H 1.164 3.417 -1.417; C 0.950 -2.818 -0.749; N 1.230 -1.402 -0.780; C 2.485 -1.119 -1.430; H -0.002 -3.015 -0.252; H 1.730 -3.372 -0.208; H 0.891 -3.240 -1.762; H 2.490 -1.466 -2.473; H 2.690 -0.044 -1.446; H 3.327 -1.603 -0.916; C -2.818 -0.768 1.473; O -1.600 -0.652 0.817; H -3.561 -1.234 0.819; H -3.202 0.212 1.780; H -2.713 -1.388 2.368"}}, {"species": "NMe2", "name": "dimethylaminyl radical", "formula": "C2H6N", "smiles": "C[N]C", "spin": "doublet", "⟨S²⟩_in_ωB97M-V": 0.754}], "run_times": ["search over shapes, conformers and spins, with the learned potential OrbMol-v2, 3 runs (9 to 33 atoms): 11 to 302 s each on 4 vCPUs (AMD EPYC).", "PBE0-D3(BJ) relaxations and vibrations, in the DFT code, 2 runs (24 to 33 atoms): 546 to 828 s each on 16 vCPUs (AMD EPYC).", "single points in four functionals, with PBE0's charges and bond orders, in the DFT code, 2 runs (24 to 33 atoms): 240 to 276 s each on 16 vCPUs (AMD EPYC).", "PBE0-D3(BJ) relaxations and vibrations, in the DFT code (9 atoms): 16 s on 4 vCPUs (AMD EPYC).", "single points in four functionals, with PBE0's charges and bond orders, in the DFT code (9 atoms): 31 s on 4 vCPUs (AMD EPYC).", "PBE0 single points without and with spin–orbit coupling, in the DFT code (33 atoms): 32 s on 16 vCPUs (AMD EPYC).", "CCSD(T) in a triple-zeta basis, and MP2 in a quadruple-zeta one, in the DFT code, 2 runs (24 to 33 atoms): 67 to 91 s each on one H100.", "PBE0 single points without and with spin–orbit coupling, in the DFT code (24 atoms): 174 s on 8 vCPUs (AMD EPYC).", "PBE0 single points without and with spin–orbit coupling, in the DFT code (9 atoms): 23 s on 4 vCPUs (AMD EPYC).", "CCSD(T) in a triple-zeta basis, and MP2 in a quadruple-zeta one, in the DFT code (9 atoms): 28 s on 8 vCPUs (AMD EPYC).", "PBE0-D3(BJ) single points of the two unrelaxed fragments, in the DFT code (24 atoms): 45 s on 8 vCPUs (AMD EPYC)."]}